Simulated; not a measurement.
{"material": "amorphous Ge₁₅As₁₁Se₅₅S₁₉", "nominal_atomic_percent": {"As": 11.0, "Ge": 15.0, "S": 19.0, "Se": 55.0}, "how_its_cells_were_made": "A learned potential (a NEP) cooled 6 melts of about 100 atoms (starting temperature 1200 K) at 0.7 K/ps, under 0.3 GPa, and another, PET-MAD, annealed them. VASP, in r²SCAN+rVV10 without spin, then relaxed each glass's atoms and volume at 0 K. The melts were cooled under a load, which was chosen to bring six trial glasses near their measured densities. So fast a quench leaves more disorder than a real glass has, and the composition may really crystallise or unmix.", "cell": "Number 2 of 6. One cell's values scatter about the glass's.", "atoms_in_the_cell": {"As": 12, "Ge": 15, "S": 19, "Se": 56}, "structure": {"method": "A learned potential's quench, last relaxed in r²SCAN+rVV10 by our DFT code.", "cubic_cell_side_angstrom": 14.453, "positions_angstrom": {"As": [[9.0, 4.27, 2.3], [2.97, 5.22, 5.5], [1.76, 5.25, 2.13], [11.82, 8.02, 7.55], [1.72, 4.91, 10.8], [0.61, 8.62, 2.25], [7.61, 10.04, 12.58], [1.68, 0.21, 3.81], [6.84, 12.42, 5.2], [5.15, 1.96, 3.18], [11.57, 9.55, 2.21], [12.28, 4.57, 7.87]], "Ge": [[6.03, 11.92, 8.68], [4.7, 10.41, 0.28], [11.12, 3.55, 0.16], [11.32, 14.35, 0.19], [5.81, 5.35, 4.33], [2.67, 9.38, 8.92], [9.85, 9.34, 10.13], [3.96, 13.59, 1.31], [8.56, 7.64, 3.26], [10.32, 11.99, 12.97], [6.62, 0.51, 10.26], [4.08, 2.82, 9.91], [0.49, 6.62, 7.97], [11.48, 1.51, 6.09], [12.78, 14.2, 3.45]], "S": [[6.31, 12.81, 10.72], [3.93, 8.96, 1.82], [10.9, 9.97, 7.0], [7.41, 0.16, 4.97], [14.29, 4.86, 6.74], [14.06, 11.28, 8.62], [8.76, 1.03, 9.79], [0.23, 3.81, 1.18], [3.21, 10.54, 7.08], [0.16, 13.64, 2.34], [10.82, 14.2, 2.35], [3.47, 13.3, 3.47], [3.42, 11.27, 13.11], [8.49, 3.0, 9.21], [10.69, 13.86, 6.02], [12.33, 7.85, 0.87], [4.1, 6.78, 4.26], [0.39, 0.63, 7.04], [8.94, 3.04, 0.37]], "Se": [[1.32, 13.41, 5.82], [5.92, 12.29, 1.09], [8.3, 6.42, 1.26], [13.17, 1.86, 4.45], [12.49, 12.43, 13.85], [14.08, 8.54, 6.91], [8.67, 11.37, 3.99], [2.26, 3.61, 3.83], [6.03, 1.49, 12.35], [11.94, 8.29, 10.0], [7.85, 6.27, 5.09], [0.8, 8.77, 13.28], [1.59, 3.02, 14.04], [9.27, 14.07, 13.47], [9.0, 9.25, 7.88], [5.05, 4.09, 6.18], [11.04, 4.07, 11.13], [2.23, 12.68, 14.36], [10.97, 4.79, 5.81], [2.11, 3.47, 8.81], [3.72, 1.52, 11.88], [6.18, 9.55, 8.88], [2.46, 9.87, 3.19], [12.24, 2.21, 8.24], [8.63, 4.27, 10.98], [5.27, 1.33, 8.48], [7.25, 0.77, 2.85], [0.48, 3.18, 11.96], [7.81, 12.76, 7.39], [12.53, 1.76, 13.92], [1.32, 6.44, 13.57], [4.93, 5.0, 12.77], [5.84, 4.1, 2.27], [10.83, 7.96, 3.86], [3.85, 12.49, 7.9], [10.04, 11.68, 10.62], [7.37, 9.7, 2.95], [13.62, 13.14, 9.67], [9.33, 10.29, 14.25], [0.72, 10.04, 10.12], [12.92, 8.62, 13.32], [4.47, 9.42, 10.49], [5.35, 4.82, 10.45], [2.8, 7.1, 8.15], [4.17, 1.48, 1.01], [9.61, 2.88, 5.67], [0.4, 6.6, 3.61], [11.43, 5.3, 13.04], [0.95, 0.12, 9.09], [3.71, 6.89, 13.28], [8.48, 8.05, 11.54], [14.17, 6.09, 10.17], [13.59, 10.1, 3.41], [12.42, 12.7, 5.29], [6.16, 8.71, 13.95], [11.45, 4.42, 2.29]]}}, "density": {"method": "The volume that VASP's r²SCAN+rVV10 gave after the learned potential's quench.", "known_error": "It was about 4% under the measured density in 32 chalcogenide glasses and films.", "g_per_cm3": 3.86}, "thermal_conductivity": {"method": "Calculated by the harmonic theory of Allen and Feldman, in r²SCAN+rVV10 without spin, by our plane-wave PAW DFT code. That relaxed the cell's atoms again at its volume, to 0.003 eV/Å, and found its force constants by perturbation theory, at 300 eV and Γ. They were interpolated to 4×4×4 wavevectors, with the long-ranged forces of the Born charges. A mode's diffusivity sums its couplings to the others by the heat flux, and we gave that sum's delta function a Gaussian's standard deviation of 0.42 meV, which is four spacings of the lower half of the modes. The modes have Bose–Einstein statistics, and the structure is frozen at every temperature. Anharmonicity, the long free paths of sound waves, any electrons' heat and a film's interfaces are left out.", "known_error": "It usually reads low, and it failed its check on changes. For about 35 chalcogenide glasses and films at room temperature, it gave a median of about 0.75 of the measured value, and 0.6 to 1.15 for eight in ten. Most bulk selenides read about 0.7, as did Ge₂Sb₂Te₅, the best-measured film, while one laboratory's films and two Te-rich glasses mostly read high. It followed the changes among bulk Ge–Ga–Se glasses, but among like tellurides it did worse than assuming none. Other temperatures are unchecked, and many such glasses soften or crystallise below 600 K.", "at_300_k_w_per_m_k": 0.139, "along_x_y_and_z_at_300_k_w_per_m_k": [0.151, 0.153, 0.113], "by_temperature_w_per_m_k": {"100 K": 0.125, "150 K": 0.133, "200 K": 0.136, "250 K": 0.138, "300 K": 0.139, "400 K": 0.14, "500 K": 0.141, "600 K": 0.141}}, "dielectric_response": {"method": "Perturbation theory in r²SCAN+rVV10 by our DFT code, on one shifted k-point, with the ions' part from the harmonic modes at Γ. One soft mode can dominate that part in a cell.", "known_error": "These weren't checked against measurements, and defect levels in a quenched cell's gap can inflate them. In 99 chalcogenide cells the electronic constant was a median 6% above that of a method in VASP, and the static one 9%.", "electronic_dielectric_constant": 6.22, "static_dielectric_constant": 7.97, "mean_born_charges_e": {"As": 1.9, "Ge": 2.46, "S": -0.9, "Se": -0.76}}, "run_times": ["r²SCAN+rVV10 relaxation, perturbation theory with a field and Allen–Feldman sums in our DFT code (102 atoms): 958 s on 16 vCPUs (AMD EPYC)."]}